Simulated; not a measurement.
{"formula": "NaTiP2O7", "space_group": "P2_1/c", "property": "band gap", "method": {"name": "HSE06, without phonons or spin–orbit coupling", "program": "dft", "known_error": "In our tests on seven magnetic oxides of Ti or V, HSE06's gap was 0.9 to 2.2 eV wider than the measured one."}, "notes": ["Excitations within a partly filled d shell can absorb light far below this gap.", "Coordinates of k are in the reciprocal axes of the conventional cell.", "The remaining notes are on the crystal's structure and ground state.", "r²SCAN+U can choose the wrong magnetic order, or give one to a crystal that really has none.", "A U can give moments to a compound with one d electron that really has none, as it does the metal SrVO₃, and VO₂, whose ions really pair."], "caution": "The crystal's structure or ground state is in some doubt; see the notes after the results.", "values": {"band_gap_eV": 3.08, "gap_type": "direct", "valence_top_at": "Γ", "conduction_bottom_at": "Γ", "least_direct_gap_eV": 3.08, "sizes_of_the_largest_moments_within_atomic_spheres_μB": {"Ti": 0.72}}, "structure": {"cell": {"a": 7.408, "b": 7.916, "c": 9.787, "beta": 111.8}, "sites": [["Na", "4e", 0.2158, 0.0216, 0.2108], ["Ti", "4e", 0.2392, 0.0082, 0.7508], ["P", "4e", 0.1729, 0.713, 0.9552], ["P", "4e", 0.4273, 0.2447, 0.0433], ["O", "4e", 0.036, 0.5836, 0.8552], ["O", "4e", 0.1284, 0.607, 0.3969], ["O", "4e", 0.1953, 0.704, 0.1154], ["O", "4e", 0.3172, 0.2171, 0.8796], ["O", "4e", 0.3218, 0.1356, 0.6059], ["O", "4e", 0.3742, 0.6578, 0.939], ["O", "4e", 0.4845, 0.0816, 0.132]], "relaxed_in": "r²SCAN+U (U = 1.4 eV on Ti)", "starting_structure": "a calculated one from the Materials Project"}, "ground_state": {"method": "r²SCAN+U", "program": "dft", "energy_above_hull_meV_per_atom": 0, "band_gap_eV": 1.91, "magnetic_order": "ferromagnetic", "kind_of_order_is_decided_in_this_method": false}, "notes_on_the_results": {"notes": ["Both edges belong to the majority spin.", "The valence bands are as high at a point near k = (0.34, 0, −0.18), to within 0.01 eV.", "The remaining notes are on the crystal's structure and ground state.", "The magnetic order is undecided, since the lowest states are too close to rank with confidence.", "The gap depends on the order: in r²SCAN+U and on the same k-points, another state, with opposed spins and no net moment, has a gap that is 0.12 eV wider."]}, "run_times": {"this_property": ["HSE06 single point with band energies (44 atoms, 20 k-points, bands at 8 k-points, spin-polarised): 1.8 min on 32 vCPUs (AMD EPYC)."]}}